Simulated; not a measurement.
{"what": "the Si 2p and O 1s XPS lines at a defect", "defect": "a vacancy of O", "place": "2.3 Å into the amorphous SiO₂ from interface 2, the C face, (000-1), of 4H-SiC under nitrided SiO₂", "stack": "nitrided SiO₂ on the polar faces of 4H-SiC", "series": ["XPS lines: the O vacancy in a stack of nitrided SiO₂ on the polar faces of 4H-SiC, by its depth at interface 2, the C face, (000-1), of 4H-SiC under nitrided SiO₂"], "model": "The clean cell has 283 atoms and is 11.1 × 11.1 Å in the plane. It repeats 15 Å of 4H-SiC and 12 Å of amorphous SiO₂, with no vacuum. In the plane the 4H-SiC has r²SCAN's lattice constant (a = 3.078 Å). The film is one small, fully bonded network of about 2.3 g/cm³, which stands in for the glass. It has five N atoms near interface 1, but its band edges and permittivity are taken as the pure oxide's. Interface 1 has six Si–O and five Si–N bonds to the film, with one C adatom on three Si. Interface 2 has three C–Si and three C–O bonds to the film, with eight threefold N atoms in place of C. The cell is one of 48 networks that were annealed by switching bonds under a model of springs, with three H atoms on chosen sorts of site. The learned potential PET-MAD relaxed the lowest, and r²SCAN chose among eight for a low energy, a clean gap, a small field in the channel and a usual density. The cell was aged until 47 anneals and pushes with PET-MAD proposed nothing that r²SCAN put 0.01 eV lower. r²SCAN then relaxed its atoms and its period. A real interface has many local structures, and this is only one.", "method": "XPS binding energies by ΔSCF in VASP 6.6.1, with plane waves to 420 eV and PAW potentials, in the screened hybrid HSE06, the meta-GGA r²SCAN and the GGA PBEsol, each self-consistent. A binding energy is the total energy with one core electron taken from one atom, less the ground state's, with the atoms held. The valence electrons relax about the hole. The hole is spherical and has no spin, and the other core electrons are frozen, so there are no multiplets, spin–orbit splittings, satellites or widths. The structures were relaxed beforehand in our DFT code's HSE06. The runs have the one k-point (¼, ¼, ¼). The electron leaves the cell, and the hole's periodic images are removed by this study's own solution of Komsa and Pasquarello's model, with the layers' calculated optical permittivities. That leaves a lone hole at its nearest interface, with the thick layer on each side going on for ever, and with any layer of under 8.5 Å between them as it is. No layer has free carriers. The defect has the lowest form that a search found near its site, from starts that were built by rule or proposed by learned potentials. It's named as it was built, and its bonds show what it became. Only a few of the added and near atoms have a hole. Most near ones were picked for a bond to an added atom or for the largest change of their potential in our DFT code, so they aren't typical. Each charge has the spin that a search for lower electronic states found in our DFT code, and keeps it with the hole. Of the charges that stayed at the defect, those given are up to three that HSE06 has lowest as the Fermi level crosses the gap of 4H-SiC, with the one at its top, and the neutral one of a bare O vacancy. None under −4 was tried, and those over +4 only for some impurities and added protons. The defect's own images are removed by that model too, with static permittivities, and its cell is lined up with the clean stack at the far atoms. The PAW files are C, H, N, O and Si_GW. VASP's warning from BRMIX comes once, as a charged cell's run starts from neutral atoms' densities, and is harmless there. Where mixing didn't settle, a run went on by direct minimisation, and any error from FEXCP is that first try's.", "known_errors": "Against measurements, this study's HSE06 values (r²SCAN's at metals) were off on average by 0.32 eV (28.4%) in 55 shifts of atoms at interfaces or defects (with the right sign in 50 of the 51 of 0.3 eV or more), 0.33 eV (12.1%) in 16 shifts between layers (with the right sign in 16 of the 16 of 0.3 eV or more) and 0.42 eV (42% of a typical shift of 1 eV) in 38 lines counted from another element's or from a metal's Fermi level. Our marks are 25% with nine right signs in ten for each of the first two groups, and 0.5 eV for the third. By those, the first misses. Without GeO₂'s values, whose miss led us to change Ge's PAW file, the first group was 0.29 eV (26.6%) off, and the first misses. 49 more measured values have no calculated one. A measured peak's assignment to a bonding is itself often inferred, and some were measured on another shell, as Ga's and Ge's 3d. Of the shifts in the first two groups, Si's 36 were 0.20 eV (10.8%) off; O's 12 were 0.50 eV (32.1%) off. As a test of the frozen core, HSE06's shifts between gas molecules were set against all-electron ΔSCF in PySCF: Si 2p was, on average over 5 shifts, 0.26 eV (12%) too large; O 1s was, on average over 15 shifts, 0.02 eV (1%) off. In r²SCAN, a cell of twice the area moved six shifts in three clean stacks by up to 0.04 eV (4% of a shift of 1 eV), and a 4 × 4 mesh of k-points by up to 0.01. A shift between two layers includes this model's interface dipole. Its error can only be judged from the band offsets, which have the functional's own error too. Over this study's defects the size checks average 0.02, 0.03 and 0.07 eV at charges 0, ±1 and ±2 (about 9, 3 and 6% of the initial-state changes), though far-reaching forms have none. At ±3 and ±4, where few have one, the correction for the defect's images averages 0.4 eV (25%). No higher charge has one, so those are the least sure. ", "notes": ["No value is given where a run didn't converge or gave no result. That is so in HSE06 for Si194 in charge +2.", "No value is given where the hole pulls an empty level under the filled ones, and draws electrons into it, which sudden photoemission need not do. That is so in r²SCAN and PBEsol for Si194 in charge +2."], "conventions": "A shift is positive where the binding energy is higher, and counts from a layer's mean line in the clean stack: Si 2p from that of the 4H-SiC and O 1s from that of the amorphous SiO₂. A mean line is that of the layer's regular inner atoms, with their mean initial state and the mean screening of up to three of them. A shift's initial-state part is that of the core's Kohn–Sham level in the ground state, and its final-state part is the rest, which comes from how the hole is screened. Each binding energy is calculated as a difference from the same line in a gas, and put on an absolute scale by the measured Si 2p at 107.3 eV in SiH₄ (as given in Ozaki, arXiv:1607.05544, 2016) and O 1s at 539.9 eV in H₂O (as given in Huang, J. Chem. Theory Comput., 20, 7990, 2024). A shift uses no measured value. The valence edge of 4H-SiC is its bulk's, at the layer's middle in the clean stack, in each functional's own bands, and a crystal's includes spin–orbit coupling. Its distance from this cell's last filled level is our DFT code's, with r²SCAN's for PBEsol. A measurement from the Fermi level is higher by that level's height over the edge. An IAO charge is an atom's charge in our DFT code's intrinsic atomic orbitals, in HSE06, without the hole. Atoms keep their numbers in the clean stack. A depth counts from the plane that divides two layers, which an interface's own atoms can lie on either side of. Interface 1 is the Si face, (0001), of 4H-SiC under nitrided SiO₂. Interface 2 is the C face, (000-1), of 4H-SiC under nitrided SiO₂. Added atoms follow the last. A change is an atom's binding energy with the defect, less its own in the clean stack. Places in Å count from the defect's centre, with z across the layers. In the model of the images the defect is three Gaussian charges of either sign, at that centre and 4 Å above and below it, which add up to its own and are fitted to the far atoms' levels. A size check is what a cell of twice the area, relaxed again, would add to a line's initial-state part, going by the potential at that atom in our DFT code's HSE06. The values don't include it.", "mean_lines_of_the_clean_stack": [{"line": "Si 2p", "layer": "4H-SiC", "inner_atoms": 60, "of_which_a_hole_counts_in_the_mean": 1, "shift_eV": "the zero", "Si 2p binding energy from the valence edge of 4H-SiC, eV": {"HSE06": 99.23, "r²SCAN": 99.57, "PBEsol": 99.78}, "standard_deviation_of_their_initial_state_shifts_in_PBEsol_eV": 0.13, "slope_of_the_layer's_initial_state_shifts_along_z_in_PBEsol_eV_per_nm": -0.12, "part of the line that is screening by the other layers, in the continuum model, eV": 0.04}, {"line": "Si 2p", "layer": "amorphous SiO₂", "inner_atoms": 17, "of_which_a_hole_counts_in_the_mean": 3, "shift_eV": {"HSE06": 2.66, "r²SCAN": 2.72, "PBEsol": 2.51}, "Si 2p binding energy from the valence edge of 4H-SiC, eV": {"HSE06": 101.89, "r²SCAN": 102.29, "PBEsol": 102.29}, "standard_deviation_of_their_initial_state_shifts_in_PBEsol_eV": 0.18, "slope_of_the_layer's_initial_state_shifts_along_z_in_PBEsol_eV_per_nm": -0.11, "part of the line that is screening by the other layers, in the continuum model, eV": -0.16}, {"line": "O 1s", "layer": "amorphous SiO₂", "inner_atoms": 40, "of_which_a_hole_counts_in_the_mean": 3, "shift_eV": "the zero", "O 1s binding energy from the valence edge of 4H-SiC, eV": {"HSE06": 530.86, "r²SCAN": 531.33, "PBEsol": 531.56}, "standard_deviation_of_their_initial_state_shifts_in_PBEsol_eV": 0.13, "slope_of_the_layer's_initial_state_shifts_along_z_in_PBEsol_eV_per_nm": -0.11, "part of the line that is screening by the other layers, in the continuum model, eV": -0.16}], "the_same_atoms_in_the_clean_stack": [{"atom": "Si194", "place": "1.3 Å into the amorphous SiO₂ from interface 2", "bonds_angstrom": {"O274": 1.63, "O267": 1.634, "O222": 1.65, "C6": 1.956}, "iao_charge": 1.64, "Si 2p shift, eV": {"HSE06": 2.24, "r²SCAN": 2.27, "PBEsol": 2.09}, "parts_of_PBEsol's_shift_eV": {"initial_state": 1.22, "final_state": 0.87}}, {"atom": "Si200", "place": "3.8 Å into the amorphous SiO₂ from interface 2", "bonds_angstrom": {"O229": 1.596, "O265": 1.607, "O259": 1.62, "O274": 1.635}, "iao_charge": 1.83, "Si 2p shift, eV": {"HSE06": 2.56, "r²SCAN": 2.62, "PBEsol": 2.4}, "parts_of_PBEsol's_shift_eV": {"initial_state": 0.91, "final_state": 1.49}}, {"atom": "O258", "place": "5.1 Å into the amorphous SiO₂ from interface 1", "bonds_angstrom": {"Si209": 1.587, "Si201": 1.599}, "bond_angles_degrees": [140], "iao_charge": -0.93, "O 1s shift, eV": {"HSE06": -0.19, "r²SCAN": -0.19, "PBEsol": -0.19}, "parts_of_PBEsol's_shift_eV": {"initial_state": -0.25, "final_state": 0.06}}], "with_the_defect": [{"charge": "+2", "net_spin_moment_mu_B": 0, "Fermi levels at which our DFT code's HSE06 has it lowest of the charges that stayed at the defect, in eV over the valence edge of 4H-SiC where that layer comes nearest, in a gap of 3.13 eV": [0.0, 1.05], "place": "2.3 Å into the amorphous SiO₂ from interface 2", "new_bonds_angstrom": {"Si200–O258": 1.79}, "atoms_with_a_hole": [{"atom": "Si194", "which": "2.0 Å from the defect's centre", "place": "1.0 Å into the amorphous SiO₂ from interface 2", "bonds_angstrom": {"O267": 1.579, "O222": 1.594, "C6": 1.829}, "bond_angles_degrees": [112, 122, 126], "iao_charge": 1.64, "size_check_eV": -0.01}, {"atom": "Si200", "which": "2.8 Å from the defect's centre", "place": "5.0 Å into the amorphous SiO₂ from interface 2", "bonds_angstrom": {"O265": 1.574, "O259": 1.585, "O229": 1.587, "O258": 1.786}, "iao_charge": 1.84, "Si 2p shift, eV": {"HSE06": 4.81, "r²SCAN": 4.82, "PBEsol": 4.52}, "parts_of_PBEsol's_shift_eV": {"initial_state": 2.99, "final_state": 1.53}, "change_eV": {"HSE06": 2.25, "r²SCAN": 2.2, "PBEsol": 2.12}, "parts_of_PBEsol's_change_eV": {"initial_state": 2.08, "final_state": 0.04}, "size_check_eV": 0.01}, {"atom": "O258", "which": "4.5 Å from the defect's centre", "place": "5.4 Å into the amorphous SiO₂ from interface 1", "bonds_angstrom": {"Si209": 1.759, "Si201": 1.768, "Si200": 1.786}, "bond_angles_degrees": [117, 121, 121], "iao_charge": -0.84, "O 1s shift, eV": {"HSE06": 3.57, "r²SCAN": 3.52, "PBEsol": 3.36}, "parts_of_PBEsol's_shift_eV": {"initial_state": 3.71, "final_state": -0.35}, "change_eV": {"HSE06": 3.76, "r²SCAN": 3.71, "PBEsol": 3.54}, "parts_of_PBEsol's_change_eV": {"initial_state": 3.96, "final_state": -0.42}, "size_check_eV": -0.01}], "near_atoms_angstrom": {"Si194": [-1.25, 0.94, 1.23], "O222": [-0.16, 1.94, 0.63], "O265": [-0.59, -0.61, -2.18], "O267": [-2.42, 0.68, 0.21], "Si200": [0.46, 0.4, -2.77], "O229": [1.9, 0.23, -2.14], "C6": [-1.13, 0.26, 2.92], "Si191": [-1.58, -1.9, -2.09], "O259": [0.04, 1.92, -2.62], "Si217": [1.16, 2.79, 1.25], "O248": [-0.86, -2.97, -1.19], "O257": [2.51, 2.16, 0.64], "O245": [-2.91, -1.32, -1.4], "Si202": [-3.33, 0.19, -1.1], "N1": [1.87, -0.55, 3.19], "Si24": [0.66, 0.7, 3.64], "O276": [-3.06, 1.11, -2.4], "O258": [0.41, 0.01, -4.52]}, "PBEsol's initial-state changes of the near atoms' lines, with no hole, eV": {"Si194 2p": 2.1, "O222 1s": 2.13, "O265 1s": 1.95, "O267 1s": 2.04, "Si200 2p": 2.08, "O229 1s": 1.69, "C6 1s": 1.26, "Si191 2p": 1.45, "O259 1s": 1.56, "Si217 2p": 1.18, "O248 1s": 1.18, "O257 1s": 0.9, "O245 1s": 1.27, "Si202 2p": 1.46, "N1 1s": 0.77, "Si24 2p": 0.84, "O276 1s": 1.32}}, {"charge": "0", "net_spin_moment_mu_B": 0, "Fermi levels at which our DFT code's HSE06 has it lowest of the charges that stayed at the defect, in eV over the valence edge of 4H-SiC where that layer comes nearest, in a gap of 3.13 eV": [1.06, 3.13], "place": "2.3 Å into the amorphous SiO₂ from interface 2", "new_bonds_angstrom": {"Si194–Si200": 2.47}, "atoms_with_a_hole": [{"atom": "Si194", "which": "1.4 Å from the defect's centre", "place": "1.5 Å into the amorphous SiO₂ from interface 2", "bonds_angstrom": {"O267": 1.65, "O222": 1.657, "C6": 2.07, "Si200": 2.465}, "iao_charge": 1.15, "Si 2p shift, eV": {"HSE06": 1.76, "r²SCAN": 1.72, "PBEsol": 1.65}, "parts_of_PBEsol's_shift_eV": {"initial_state": 1.21, "final_state": 0.44}, "change_eV": {"HSE06": -0.48, "r²SCAN": -0.54, "PBEsol": -0.45}, "parts_of_PBEsol's_change_eV": {"initial_state": -0.01, "final_state": -0.44}, "size_check_eV": 0.0}, {"atom": "Si200", "which": "1.5 Å from the defect's centre", "place": "3.6 Å into the amorphous SiO₂ from interface 2", "bonds_angstrom": {"O265": 1.615, "O229": 1.62, "O259": 1.633, "Si194": 2.465}, "iao_charge": 1.42, "Si 2p shift, eV": {"HSE06": 1.7, "r²SCAN": 1.71, "PBEsol": 1.58}, "parts_of_PBEsol's_shift_eV": {"initial_state": 0.79, "final_state": 0.79}, "change_eV": {"HSE06": -0.86, "r²SCAN": -0.91, "PBEsol": -0.81}, "parts_of_PBEsol's_change_eV": {"initial_state": -0.11, "final_state": -0.7}, "size_check_eV": -0.01}, {"atom": "O258", "which": "4.8 Å from the defect's centre", "place": "5.1 Å into the amorphous SiO₂ from interface 1", "bonds_angstrom": {"Si209": 1.591, "Si201": 1.599}, "bond_angles_degrees": [138], "iao_charge": -0.93, "O 1s shift, eV": {"HSE06": -0.2, "r²SCAN": -0.2, "PBEsol": -0.19}, "parts_of_PBEsol's_shift_eV": {"initial_state": -0.23, "final_state": 0.04}, "change_eV": {"HSE06": -0.01, "r²SCAN": -0.01, "PBEsol": -0.01}, "parts_of_PBEsol's_change_eV": {"initial_state": 0.02, "final_state": -0.03}, "size_check_eV": -0.01}], "near_atoms_angstrom": {"Si194": [-0.9, 0.79, 0.77], "Si200": [0.26, 0.39, -1.37], "O265": [-0.64, -0.66, -2.22], "O229": [1.82, 0.01, -1.6], "O222": [-0.28, 2.33, 0.75], "O267": [-2.42, 0.79, 0.13], "O259": [0.04, 1.84, -2.09], "C6": [-1.05, 0.28, 2.77], "Si191": [-1.62, -1.91, -2.06], "O248": [-0.92, -2.98, -1.12], "O257": [2.46, 2.16, 0.66], "Si217": [1.15, 2.91, 1.27], "Si202": [-3.36, 0.19, -1.08], "O245": [-2.97, -1.34, -1.37], "Si24": [0.66, 0.73, 3.57], "N1": [1.91, -0.52, 3.18], "Si213": [3.0, -0.39, -2.62], "O258": [0.29, -0.34, -4.77]}, "PBEsol's initial-state changes of the near atoms' lines, with no hole, eV": {"Si194 2p": -0.01, "Si200 2p": -0.11, "O265 1s": 0.08, "O229 1s": 0.06, "O222 1s": 0.11, "O267 1s": 0.09, "O259 1s": -0.09, "C6 1s": 0.14, "Si191 2p": 0.05, "O248 1s": 0.09, "O257 1s": 0.04, "Si217 2p": 0.01, "Si202 2p": 0.02, "O245 1s": 0.01, "Si24 2p": -0.03, "N1 1s": 0.02, "Si213 2p": 0.07}}], "agreement_of_the_functionals_on_the_changes": {"margin": 0.1, "all methods": {"on_each_atom's_sign": {"agree": 4, "disagree": 0, "too_close_to_tell": 1}, "on_each_pair's_order": {"agree": 10, "disagree": 0}}, "r²SCAN against HSE06": {"on_each_atom's_sign": {"agree": 4, "disagree": 0, "too_close_to_tell": 1}, "on_each_pair's_order": {"agree": 10, "disagree": 0}, "mean_difference": -0.042, "mean_absolute_difference_as_percent_of_the_mean_size": 2.9, "mean_absolute_difference_in_changes_between_atoms_as_percent_of_their_mean_size": 1.0}, "PBEsol against HSE06": {"on_each_atom's_sign": {"agree": 4, "disagree": 0, "too_close_to_tell": 1}, "on_each_pair's_order": {"agree": 10, "disagree": 0}, "mean_difference": -0.054, "mean_absolute_difference_as_percent_of_the_mean_size": 5.8, "mean_absolute_difference_in_changes_between_atoms_as_percent_of_their_mean_size": 5.8}}, "median minutes for one hole on 32 CPUs, with each functional starting from the last one's orbitals": {"PBEsol": 2.9, "r²SCAN": 3.5, "HSE06": 17.7}, "run_times": ["single points of the ground state in VASP, in PBEsol, then r²SCAN, then HSE06, 3 runs (282 to 283 atoms): 1,394 to 2,586 s each on 32 vCPUs (AMD EPYC, Intel Xeon).", "single points with a core hole in VASP, in PBEsol, then r²SCAN, then HSE06, 16 runs (282 to 283 atoms): 1,105 to 4,758 s each on 32 vCPUs (AMD EPYC, Intel Xeon).", "single points with a core hole in VASP, in PBEsol, then r²SCAN (282 atoms): 987 s on 32 vCPUs (AMD EPYC)."]}